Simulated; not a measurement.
{"material": "amorphous C₈₂Si₁₈ at 2.931 g/cm³", "family": "covalent amorphous films", "design": {"base": "C", "second": "Si", "second_percent": 18, "third": null, "third_percent": 0, "fourth": null, "fourth_percent": 0, "packing": 98}, "nominal_atomic_percent": {"C": 82.0, "Si": 18.0}, "method": "Learned potentials (NEPs) cooled 6 melts of about 100 atoms (starting temperature 4500 to 4700 K) at 41 to 160 K/ps, at the design's density. Of several coolings of each, the amorphous one of lowest energy was annealed by the learned potential PET-MAD. The amorphous ones were 4 from NEP89. r²SCAN+rVV10 then relaxed each glass's atoms at 0 K. Springs hindered gas molecules from forming while it was hot, and where there is Si they also hinder any O from bonding to C or H. The density is an input. So fast a quench leaves far more dangling bonds than a real film has, and the composition may really crystallise or unmix. VASP then calculated the cells in r²SCAN+rVV10 at one k-point, without spin. A cell counts as relaxed if no force is over 0.15 eV/Å. A learned potential proposes how the ions follow a strain or a field, and directions in which it slides are pinned. That can leave one cell's modulus a fifth too high. The moduli are Voigt's averages, an upper bound. Neighbours are counted within 0.4 Å of the sum of their covalent radii but not across four-membered rings, and their means are over the atoms other than hydrogen. The mean bond length averages each kind of bond's median, and leaves out bonds to hydrogen. The formation energy is from the elements' crystals and molecules, whose runs had their own cutoff and k-meshes, with no correction. The electrons' responses are plain r²SCAN's. The spectrum is of independent electrons on a finer mesh, with the empty bands raised by HSE06's shift. The index is at 633 nm, from ε∞ in a finite field, with that spectrum's dispersion. A defect's absorption can pull a cell's index below √ε∞.", "check_against_measurements": {"summary": "Against measurements on deposited films, at their measured densities, this method's mean error, and its root-mean-square error in a change, were: Young's modulus 15% high and 31% (9 cases, and 4 with no value); index 31% high and 76% (10 cases, and 7 with no value); dielectric constant κ 4% low and 23% (13 cases, and 1 with no value). Over amorphous materials of all sorts, they were 1% high and 2% for 50 bond lengths, and 1% high and 13% for 53 coordination numbers. The index did no better than predicting no change. No formation energy or thermal conductivity was compared.", "properties": {"Young's modulus": {"bar": "missed, with an error in a change of 31%, against a bar of 22% and 143% for predicting no change", "least_change_taken_as_resolved": "37%"}, "dielectric constant κ": {"bar": "missed, with an error in a change of 23%, against a bar of 15% and 40% for predicting no change", "least_change_taken_as_resolved": "27%"}, "mean bond length": {"bar": "missed, with an error in a change of 2.7% among films, against a bar of 2% and 22% for predicting no change", "least_change_taken_as_resolved": "4%"}, "mean coordination number": {"bar": "missed, with an error in a change of 13% (15% among films), against a bar of 10% and 69% for predicting no change", "least_change_taken_as_resolved": "17%"}}, "failed": {"refractive index": "an error in a change of 76%, against a bar of 3.5% and 18% for predicting no change"}}, "density_g_per_cm3": {"mean": 2.931, "standard_error": 0.0, "cells": 4}, "youngs_modulus_gpa": {"mean": 387.691, "standard_error": 6.011, "cells": 4}, "mean_coordination": {"mean": 3.66, "standard_error": 0.029, "cells": 4}, "mean_bond_length_angstrom": {"mean": 1.667, "standard_error": 0.007, "cells": 4}, "formation_energy_ev_per_atom": {"mean": 0.564, "standard_error": 0.003, "cells": 4}, "pressure_gpa": {"mean": 5.254, "standard_error": 1.683, "cells": 4}, "reuss_lower_bound_on_youngs_modulus_gpa": 353.743, "neighbours": {"C": {"C": {"number": 2.823, "median_distance_angstrom": 1.495}, "Si": {"number": 0.707, "median_distance_angstrom": 1.898}}, "Si": {"C": {"number": 3.222, "median_distance_angstrom": 1.898}, "Si": {"number": 1.028, "median_distance_angstrom": 2.37}}}, "notes_on_the_results": {"remarks": ["2 of the 6 melts ended with crystallites or stacked layers, and are left out.", "Cell 1 gave no response to a field. Its gap in r²SCAN is under 0.25 eV, which is too narrow for a finite field.", "Cell 2 gave no response to a field. Its gap in r²SCAN is under 0.25 eV, which is too narrow for a finite field.", "Cell 4 gave no response to a field. Its gap in r²SCAN is under 0.25 eV, which is too narrow for a finite field.", "HSE06's highest filled and lowest empty levels at Γ, which may be a defect's, lie 0.37, 0.48, 0.28 eV apart in the cells. It puts the six levels on each side of the gap 0.48 eV further apart, on average, than r²SCAN does."]}, "run_times": ["melt and quenches on learned NEPs in LAMMPS, and an anneal on PET-MAD-S 1.6, 6 runs (100 atoms): 3,274 to 9,368 s each on 4 vCPUs (AMD EPYC, Intel Xeon).", "r²SCAN+rVV10 relaxation in VASP, 4 runs (100 atoms): 206 to 618 s each on 16 vCPUs (AMD EPYC, Intel Xeon).", "a step, with no result, 3 runs: 25 to 43 s each on 16 vCPUs (AMD EPYC, Intel Xeon).", "r²SCAN+rVV10 elastic constants in VASP, 4 runs (100 atoms): 429 to 742 s each on 16 vCPUs (AMD EPYC, Intel Xeon).", "HSE06 levels in VASP, 3 runs (100 atoms): 55 to 89 s each on 16 vCPUs (AMD EPYC, Intel Xeon).", "r²SCAN optical spectrum in VASP, 3 runs (100 atoms): 210 to 325 s each on 16 vCPUs (AMD EPYC, Intel Xeon)."]}